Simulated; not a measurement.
{"formula": "La2MgSb2", "space_group": "P4/mbm", "property": "electric field gradients and quadrupole couplings", "method": {"name": "r²SCAN+rVV10", "program": "dft", "known_error": "In our tests on 74 crystals, 83 quadrupole couplings of various elements lay typically 10% from the measured ones, and within 25% four times in five, though small ones can be far off."}, "notes": ["The gradients are for atoms at rest. Vzz is the tensor's principal value of largest size. A coupling is the size of eQVzz/h, for the isotope's tabulated quadrupole moment Q (Stone, IAEA, INDC(NDS)-0833, 2021).", "Spin–orbit coupling is left out, which can move the gradients at and beside Sb. In our tests it moved some heavy elements' by next to nothing, and Bi's in Bi₂Se₃ by over half."], "caution": "Some of these results are doubtful; see the notes after them.", "values": {"sites": {"La": {"Vzz_1e21_V_per_m2": -8.47, "asymmetry": 0.17, "isotope": "139La", "quadrupole_coupling_size_MHz": 42.2, "highest_NQR_line_MHz": 9.02}, "Mg": {"Vzz_1e21_V_per_m2": -0.53, "asymmetry": 0.0, "isotope": "25Mg", "quadrupole_coupling_size_MHz": 2.57, "highest_NQR_line_MHz": 0.772}, "Sb": {"Vzz_1e21_V_per_m2": 13.4, "asymmetry": 0.03, "Vzz_axis": "at right angles to c", "isotope": "121Sb", "quadrupole_coupling_size_MHz": 176, "highest_NQR_line_MHz": 52.7}}}, "structure": {"cell": {"a": 8.304, "c": 4.378}, "sites": [["La", "4g", 0.1523, 0.6523, 0], ["Mg", "2b", 0, 0, 0.5], ["Sb", "4h", 0.344, 0.844, 0.5]], "relaxed_in": "r²SCAN+rVV10", "starting_structure": "a calculated one from the Alexandria database"}, "ground_state": {"method": "r²SCAN+rVV10", "program": "dft", "energy_above_hull_meV_per_atom": 110, "magnetic_order": "none"}, "notes_on_the_results": {"notes": ["Among the atoms of Sb, Vzz lies along 2 different directions.", "By Löwdin's projections, Sb's p orbital along the axis of Vzz holds 1.35 electrons, and the two across it 1.30 each on average. These counts move charge from anions to cations, so they compare only between sites with like neighbours, and to about 0.03 electron. In our tests an imbalance of under 0.2 electron followed the gradient poorly.", "At La and Mg, a coarser mesh of k-points may change the gradient by up to a quarter, or by 0.04 × 10²¹ V/m² where it is small."]}, "run_times": {"this_property": ["r²SCAN+rVV10 single point with electric field gradients, 2 runs (10 atoms): 25 s (648 k-points) and 35 s (1,274 k-points) on 16 vCPUs (Intel Xeon).", "r²SCAN+rVV10 single point (10 atoms, 300 k-points): 73 s on 4 vCPUs (Intel Xeon).", "Together these used 21 vCPU-minutes."]}}